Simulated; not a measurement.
{"formula": "Ag3ZnIn", "space_group": "P-1", "property": "Bader charges", "method": {"name": "r²SCAN, with Bader's analysis of the density", "program": "our DFT code", "known_error": "In our tests on over 100 crystals, our DFT code's and VASP's mean charges of an element differed by 0.01 e in the median, and by about 0.3 e at most, in perchlorates, where our DFT code's match a calculation with all the electrons."}, "notes": ["Sites are numbered by element in the order of the structure's list, and are given only where an element's atoms differ by 0.05 e or more.", "A Bader charge is not an oxidation state: in a salt it's usually smaller, and in an alloy it also counts how the atoms share the space.", "Our own script averages the atoms' charges, and gives any maximum of the density on a bond between two like atoms of a non-metal or metalloid to those atoms.", "Electrons between the atoms, as in an electride, count as an atom's unless the density has a maximum there."], "structure": {"cell": {"a": 5.163, "b": 5.186, "c": 7.441, "alpha": 76.32, "beta": 75.67, "gamma": 68.33}, "sites": [["Ag", "2i", 0.029, 0.2679, 0.3981], ["Ag", "2i", 0.2851, 0.2819, 0.0086], ["Ag", "2i", 0.4617, 0.2213, 0.6175], ["Zn", "2i", 0.4054, 0.7064, 0.7536], ["In", "2i", 0.1065, 0.7967, 0.1842]], "relaxed_in": "r²SCAN", "starting_structure": "a calculated one from the Alexandria database"}, "values": {"mean_charges_e": {"Ag": -0.18, "Zn": 0.22, "In": 0.32}, "charges_of_unlike_sites_e": {"Ag1": -0.14, "Ag2": -0.23, "Ag3": -0.17}, "mean_basin_volumes_Å3": {"Ag": 18.3, "Zn": 14.2, "In": 19.3}}, "ground_state": {"method": "r²SCAN", "program": "our DFT code", "energy_above_hull_meV_per_atom": 36, "magnetic_order": "none"}, "run_times": {"this_property": ["Our DFT code, r²SCAN single point with Bader charges (10 atoms, 540 k-points): 28 s on 16 vCPUs (AMD EPYC)."]}}